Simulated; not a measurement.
{"property": "binding energies and charge levels of a defect pair", "host": "wurtzite BeO", "formula": "BeO", "space_group": "P6_3mc", "defect": "Li on a site of Be next to an interstitial H", "symbol": "Li_Be–H_i", "method": "The defects' values and the gaps are calculated by DFT, and not measured. The main ones are the hybrid HSE06's, with PBE0's and r²SCAN's beside them where those were obtained. The program is the DFT code, a plane-wave PAW code, at 420 eV, with one mean-value k-point in each supercell. In every functional the cell is held at r²SCAN's lattice, and the host's sites and the distances between them are r²SCAN's. At each charge r²SCAN relaxed many starts in the small cell (sites, bonds made or broken, spins and random moves), and the best of those in the main cell. HSE06 then relaxed the best few at the charges that might be stable, with further starts where a carrier might settle on one atom. PBE0, whose gap is wider, relaxed HSE06's lowest states again. Charged cells have Kumagai and Oba's correction (Phys. Rev. B 89, 195205), by our own code, with the static permittivity. Band edges are the perfect crystal's in the same functional, a hybrid's from a coarse mesh plus r²SCAN's change to a fine one, and they aren't shifted to the measured gap. As a check of the size, r²SCAN's lowest structures were relaxed again in the large cell. There is no spin–orbit coupling, dispersion term or vibrational energy. Each run's spin is collinear and fixed. Open shells with no net spin were tried only on dangling bonds in a covalent crystal, or where some moments had turned over by themselves. Holes on separate anions were mostly tried only with parallel spins, so their net spin is undecided.", "known_error": "Against 60 measured levels of pairs, most of them in Si and none a deep one in an oxide, this method's HSE06 missed by 0.09 eV on average and by at most 0.42, so close levels or spins may be in the wrong order, and 14 of the 60 came out metastable or at or beyond a band's edge. Against 18 measured binding energies HSE06 missed by 0.21 eV on average and by at most 0.74, nearly always binding too strongly. Other functionals' values weren't checked against measurements. Levels in wide-gap oxides and nitrides are probably less sure, since they move with the share of exact exchange. The large cell moved about 95% of r²SCAN's levels and bindings by 0.09 eV or less, though it tends to move a layered host's further. Searching 61 defects again, with three times the random moves, found a lower state in HSE06 for 5 of them, by 0.2 to 0.5 eV, and at 7 of 183 stable charges.", "definitions": "The two parts are nearest neighbours of their kinds of site, and an interstitial lies beside its partner or on an atom beside it. A binding energy is the separate parts' energy less the pair's, so it's positive where they attract. At a fixed charge the parts share it in the cheapest way that their counted states allow, which may leave a hole (h⁺) or an electron (e⁻) to the crystal. At a given Fermi level each has its own stable charge, and electrons come and go at that level. A neutral defect is the lowest of its neutral state and its charged ones with their carriers given to the crystal, at the band's edge or self-trapped. Each charge has the lowest sites, shape and spin that were found for it, so a level may join states on unlike sites. Levels are thermodynamic. Stable charges, structures and unlabelled values are HSE06's. A level at or just beyond an edge is of a localised state, and may lie inside the real gap, above all where HSE06's is too narrow. Another functional's values are for the same charges, from its own valence band, and may lie outside its own gap. They're left out where no such state was obtained in it, or its lowest isn't counted. A state isn't counted if a carrier has over 30% of its weight spread on the far half of the atoms, so shallow, hydrogen-like levels are missing, and such a donor or acceptor shows as charged across the gap. Nor is one in which the host breaks down at an extreme charge, by joining its anions with more holes than the parts bring or by further atoms leaving their sites, though most that have a milder charge's shape do count, as do most pairs with v_O at +2. Such states weren't searched in full. A state's energy is its cell's less the perfect cell's, with its electrons exchanged at the valence band's top and no reservoir for its atoms. Its nearest atoms are in Å from its middle. An atom's moment is the spin in its share of the cell, which can be a neighbour's dangling bond's. A small v is a vacancy.", "band_gap_eV": {"HSE06": 9.58, "PBE0": 10.33, "r2SCAN": 8.55}, "binding_energies": {"at_fixed_charge": [{"reaction": "Li_Be(0) + H_i(+1) → Li_Be–H_i(+1)", "binding_eV": {"HSE06": 0.41, "PBE0": 0.41, "r2SCAN": 0.54}}, {"reaction": "Li_Be(-1) + H_i(+1) → Li_Be–H_i(0)", "binding_eV": {"HSE06": 1.16, "PBE0": 1.17, "r2SCAN": 1.2, "r2SCAN_in_the_large_cell": 1.2}}, {"reaction": "Li_Be(-1) + H_i(-1) → Li_Be–H_i(-2)", "binding_eV": {"HSE06": -0.44, "PBE0": -0.44, "r2SCAN": -0.43, "r2SCAN_in_the_large_cell": -0.44}}], "by_fermi_level_in_HSE06": [{"fermi_level": "the valence band's top", "reaction": "Li_Be(+1) + H_i(+1) + e⁻ → Li_Be–H_i(+1)", "binding_eV": {"HSE06": 0.31}}, {"fermi_level": "mid-gap", "reaction": "Li_Be(-1) + H_i(+1) → Li_Be–H_i(0)", "binding_eV": {"HSE06": 1.16}}, {"fermi_level": "the conduction band's bottom", "reaction": "Li_Be(-1) + H_i(-1) → Li_Be–H_i(-2)", "binding_eV": {"HSE06": -0.44}}], "between_neutral_defects_in_HSE06": {"binding_eV": {"HSE06": 6.52}, "with_their_carriers_in_the_crystal": []}}, "stable_charges_in_HSE06": [1, 0, -2], "charge_transition_levels": [{"transition": "(+1/0)", "above_valence_band_eV": {"HSE06": 0.13, "PBE0": 0.51, "r2SCAN": -0.3}, "below_conduction_band_in_HSE06_eV": 9.45}, {"transition": "(0/-2)", "above_valence_band_eV": {"HSE06": 6.31, "PBE0": 6.7, "r2SCAN": 5.48, "r2SCAN_in_the_large_cell": 5.48}, "below_conduction_band_in_HSE06_eV": 3.27}], "levels_of_metastable_charges_between": [{"transition": "(0/-1)", "above_valence_band_eV": {"HSE06": 7.15, "r2SCAN": 6.21}, "below_conduction_band_in_HSE06_eV": 2.43}, {"transition": "(-1/-2)", "above_valence_band_eV": {"HSE06": 5.47, "r2SCAN": 4.75}, "below_conduction_band_in_HSE06_eV": 4.11}], "parts_alone": {"Li_Be": {"stable_charges_in_HSE06": [1, 0, -1], "charge_transition_levels": [{"transition": "(+1/0)", "above_valence_band_eV": {"HSE06": 0.1, "PBE0": 0.47, "r2SCAN": -0.18, "r2SCAN_in_the_large_cell": -0.15}, "below_conduction_band_in_HSE06_eV": 9.48}, {"transition": "(0/-1)", "above_valence_band_eV": {"HSE06": 0.88, "PBE0": 1.26, "r2SCAN": 0.36, "r2SCAN_in_the_large_cell": 0.39}, "below_conduction_band_in_HSE06_eV": 8.69}]}, "H_i": {"stable_charges_in_HSE06": [1, -1], "charge_transition_levels": [{"transition": "(+1/-1)", "above_valence_band_eV": {"HSE06": 5.51, "PBE0": 5.89, "r2SCAN": 4.66, "r2SCAN_in_the_large_cell": 4.66}, "below_conduction_band_in_HSE06_eV": 4.07}], "levels_of_metastable_charges_between": [{"transition": "(+1/0)", "above_valence_band_eV": {"HSE06": 6.24, "r2SCAN": 5.29}, "below_conduction_band_in_HSE06_eV": 3.33}, {"transition": "(0/-1)", "above_valence_band_eV": {"HSE06": 4.77, "r2SCAN": 4.04}, "below_conduction_band_in_HSE06_eV": 4.81}]}}, "states": [{"method": "HSE06", "charge": 2, "stable_for_fermi_levels_eV": null, "net_spin_μB": 2, "structure": "One H lies between the sites, with 1 O at 0.97 Å. One Li lies between the sites, with 6 O at 1.82 to 2.19 Å, 4 Be at 2.00 to 2.29 Å and 1 H at 2.16 Å. A 4-fold site of Be is empty, 0.84 Å from the H and 1.35 Å from the Li. Those two atoms are 2.16 Å apart. Its largest moments, in μB, are 0.76 on O and 0.74 on O.", "energy_eV": {"HSE06": -124.841}, "of_which_Kumagai_Oba_correction_eV": 0.951}, {"method": "HSE06", "charge": 1, "stable_for_fermi_levels_eV": [0.0, 0.13], "net_spin_μB": 1, "structure": "One H lies between the sites, with 1 O at 0.97 Å. One Li lies between the sites, with 6 O at 1.72 to 2.24 Å, 4 Be at 2.01 to 2.27 Å and 1 H at 2.02 Å. A 4-fold site of Be is empty, 0.81 Å from the H and 1.23 Å from the Li. Those two atoms are 2.02 Å apart. Its largest moments, in μB, are 0.76 on O.", "energy_eV": {"HSE06": -125.22}, "of_which_Kumagai_Oba_correction_eV": 0.238, "nearest_atoms": ["H -0.81 0.34 -0.33", "Li 0.89 -0.46 0.42", "O -1.51 0.93 -0.66", "O -0.08 0.14 1.71", "O -0.05 -1.54 -0.66", "O 1.49 1.03 -0.71", "Be 1.26 -2.35 -0.15", "Be 2.82 0.08 -0.08", "Be -2.85 0.09 -0.07", "O 1.25 -2.19 1.53", "O 2.59 0.11 1.53", "Be -1.43 0.90 -2.35", "Be -0.12 -1.43 2.16", "O 2.61 -1.43 -0.62", "Be -1.43 2.50 -0.06", "Be 1.24 0.93 2.18"], "next_state_found": {"method": "HSE06", "higher_by_eV": {"HSE06": 0.36}, "net_spin_μB": 1, "structure": "One H lies between the sites, with 1 O at 0.97 Å. One Li lies on a 4-fold site of Be, with 4 O at 1.76 to 1.88 Å. Those two atoms are 2.79 Å apart. Its largest moments, in μB, are 0.36 on O and 0.36 on O."}}, {"method": "HSE06", "charge": 0, "stable_for_fermi_levels_eV": [0.13, 6.31], "net_spin_μB": 0, "structure": "One H lies between the sites, with 1 O at 0.96 Å. One Li lies 0.80 Å from a 4-fold site of Be, with 1 H at 1.69 Å, 4 O at 1.73 to 1.86 Å and 3 Be at 2.16 to 2.18 Å. Those two atoms are 1.69 Å apart.", "energy_eV": {"HSE06": -125.094}, "of_which_Kumagai_Oba_correction_eV": 0, "nearest_atoms": ["H -0.11 0.06 0.84", "Li 0.11 -0.06 -0.84", "O 0.05 -0.03 1.78", "O 1.58 0.83 -0.63", "O 0.07 -1.78 -0.63", "O -1.39 0.80 -0.60", "O 0.08 -0.04 -2.70", "Be -1.36 0.78 2.23", "Be 0.07 -1.70 -2.24", "Be 1.51 0.79 -2.24", "Be -1.34 0.77 -2.23", "Be 1.48 0.77 2.19", "Be 0.07 -1.67 2.19"], "next_state_found": {"method": "HSE06", "higher_by_eV": {"HSE06": 0.07}, "net_spin_μB": 0, "structure": "One H lies between the sites, with 1 O at 0.96 Å. One Li lies between the sites, with 5 O at 1.73 to 2.27 Å, 1 H at 1.85 Å and 2 Be at 2.08 Å. A 4-fold site of Be is empty, 0.82 Å from the H and 1.03 Å from the Li. Those two atoms are 1.85 Å apart."}}, {"method": "HSE06", "charge": -1, "stable_for_fermi_levels_eV": null, "net_spin_μB": 1, "structure": "One H lies between the sites, with 1 Li at 1.64 Å, 2 Be at 1.71 Å and 6 O at 1.93 to 2.06 Å. One Li lies on a 4-fold site of Be, with 1 H at 1.64 Å and 4 O at 1.78 to 1.89 Å. Those two atoms are 1.64 Å apart. Its largest moments, in μB, are 0.62 on H.", "energy_eV": {"HSE06": -117.943}, "of_which_Kumagai_Oba_correction_eV": 0.247}, {"method": "HSE06", "charge": -2, "stable_for_fermi_levels_eV": [6.31, 9.58], "net_spin_μB": 0, "structure": "One Li lies on a 4-fold site of Be, with 4 O at 1.83 to 1.84 Å and 1 H at 2.19 Å. One H lies between the sites, with 3 Be at 1.42 to 1.43 Å. Those two atoms are 2.19 Å apart.", "energy_eV": {"HSE06": -112.478}, "of_which_Kumagai_Oba_correction_eV": 0.955, "nearest_atoms": ["Li -0.65 -0.38 0.79", "H 0.65 0.38 -0.79", "Be 1.80 1.04 -1.29", "Be -0.50 1.08 -1.27", "Be 0.68 -0.97 -1.27", "O 0.84 -1.31 0.31", "O -0.71 1.38 0.31", "O -2.16 -1.24 0.22", "O -0.67 -0.39 2.63", "O 2.06 1.19 0.37", "O -0.79 -0.45 -1.97", "O 0.68 2.06 -1.99", "O 2.12 -0.44 -1.99", "Be 0.65 1.96 0.84", "Be 2.03 -0.41 0.84"], "next_state_found": {"method": "HSE06", "higher_by_eV": {"HSE06": 0.09}, "net_spin_μB": 0, "structure": "One Li lies on a 4-fold site of Be, with 1 H at 1.57 Å, 4 O at 1.84 to 1.90 Å and 2 Be at 2.38 Å. One H lies between the sites, with 2 Be at 1.36 Å and 1 Li at 1.57 Å. Those two atoms are 1.57 Å apart. Of the host's other atoms, these have drawn together: Be–Be from 2.69 to 2.18 Å."}}, {"method": "HSE06", "charge": -3, "stable_for_fermi_levels_eV": null, "net_spin_μB": 1, "structure": "One Li lies on a 4-fold site of Be, with 4 O at 1.83 to 1.84 Å and 1 H at 2.20 Å. One H lies between the sites, with 3 Be at 1.40 to 1.41 Å. Those two atoms are 2.20 Å apart. No atom near it has a moment of 0.1 μB.", "energy_eV": {"HSE06": -102.002}, "of_which_Kumagai_Oba_correction_eV": 2.068}, {"method": "HSE06", "charge": -4, "stable_for_fermi_levels_eV": null, "net_spin_μB": 0, "structure": "One Li lies on a 4-fold site of Be, with 4 O at 1.82 to 1.86 Å and 1 H at 2.20 Å. One H lies between the sites, with 3 Be at 1.38 to 1.39 Å. Those two atoms are 2.20 Å apart. Of the host's other atoms, these have drawn together: Be–Be from 2.69 to 1.97 Å, Be–Be from 2.69 to 1.97 Å, Be–Be from 2.69 to 2.22 Å, Be–Be from 2.69 to 1.96 Å and Be–Be from 2.69 to 2.22 Å. Of the host's other atoms, these have drawn apart: O–Be from 1.64 to 2.26 Å, O–Be from 1.64 to 2.25 Å and Be–O from 1.64 to 2.27 Å.", "energy_eV": {"HSE06": -92.683}, "of_which_Kumagai_Oba_correction_eV": 3.68}], "search": {"charges_tried": [-4, -3, -2, -1, 0, 1, 2], "r2SCAN_relaxations_in_the_small_cell": 418, "r2SCAN_relaxations_in_the_main_cell": 41, "HSE06_relaxations": 28}, "host_crystal": {"lattice": "relaxed in r²SCAN", "primitive_cell_Å": ["2.6903 0.0000 0.0000", "-1.3452 2.3299 0.0000", "0.0000 0.0000 4.3696"], "atoms_Å": ["Be 0.0000 1.5532 0.0005", "Be 1.3452 0.7766 2.1854", "O 0.0000 1.5532 1.6512", "O 1.3452 0.7766 3.8360"], "static_permittivity_in_r2SCAN_xx_yy_zz": [6.7, 6.7, 7.5], "supercells": {"small": {"atoms": 104, "nearest_image_Å": 9.7}, "main": {"atoms": 224, "nearest_image_Å": 12.5, "matrix": [[-3, -5, 1], [-5, -3, -1], [4, 1, -2]], "k_point": [0.105, -0.188, -0.333]}, "large": {"atoms": 456, "nearest_image_Å": 16}}}, "notes_on_the_results": {"notes_with_values_in_HSE06_unless_they_name_another_method": ["As the cell gives it, H_i would also take the charge -3 within 0.3 eV of the conduction band. That isn't counted, as those electrons may be the host's own, and so may those of any level as near to that band."]}, "run_times": ["search of many r²SCAN relaxations, four at a time, in the small cell, 10 runs (104 to 105 atoms): 356 to 1,166 s each on 16 vCPUs (AMD EPYC).", "r²SCAN relaxation, in the main cell, 42 runs: 31 to 396 s each on 8 vCPUs (AMD EPYC).", "HSE06 band edges, in the primitive cell (4 atoms): 8 s on 32 vCPUs (AMD EPYC).", "r²SCAN band edges, in the primitive cell, 2 runs (4 atoms): 6 to 8 s each on 32 vCPUs (AMD EPYC).", "HSE06 relaxation, in the main cell, 29 runs: 5 to 18 s each on one H100.", "r²SCAN relaxation, in the large cell, 4 runs: 4 to 15 s each on one H100.", "PBE0 relaxation, in the main cell, 4 runs: 5 to 10 s each on one H100.", "PBE0 band edges, in the primitive cell (4 atoms): 6 s on 32 vCPUs (AMD EPYC)."]}